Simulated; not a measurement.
{"material": "amorphous Si₅₄Na₃₀Zr₁₆ oxide", "nominal_atomic_percent": {"Na": 11.76, "O": 60.78, "Si": 21.18, "Zr": 6.27}, "how_its_cells_were_made": "The learned potential PET-MAD-S 1.6 cooled 6 melts of about 101 atoms (starting temperature 3500 to 4200 K) at 76 to 92 K/ps, with its pressure corrected to DFT's, to 45% of their starting temperature, and then to 300 K in a few ps. VASP, in r²SCAN+rVV10 without spin, then relaxed each glass's atoms and volume at 0 K. Springs kept the hot anions from pairing. So fast a quench leaves more disorder than a real glass has, and the composition may really crystallise or unmix.", "cell": "Number 1 of 6. One cell's values scatter about the glass's.", "atoms_in_the_cell": {"Na": 12, "O": 60, "Si": 21, "Zr": 6}, "structure": {"method": "A learned potential's quench, last relaxed in r²SCAN+rVV10 by our DFT code.", "cubic_cell_side_angstrom": 10.913, "positions_angstrom": {"Na": [[6.16, 1.8, 3.47], [9.51, 7.38, 1.36], [4.11, 2.81, 10.37], [3.94, 8.19, 0.26], [10.05, 1.95, 4.28], [2.37, 6.82, 3.28], [1.87, 1.0, 8.34], [7.74, 1.41, 10.4], [0.64, 2.31, 0.11], [0.19, 6.53, 7.58], [4.83, 6.06, 7.66], [2.57, 2.65, 2.87]], "O": [[1.22, 4.35, 1.58], [1.03, 8.53, 3.85], [7.32, 6.69, 10.43], [9.23, 8.4, 9.88], [7.07, 3.84, 6.59], [2.85, 4.88, 4.59], [3.73, 10.06, 5.09], [9.94, 0.43, 10.76], [3.28, 1.43, 6.4], [7.91, 10.06, 6.73], [1.51, 3.84, 6.7], [5.55, 4.86, 0.33], [7.34, 7.78, 8.02], [10.67, 10.37, 8.32], [6.09, 9.98, 8.63], [3.53, 9.94, 8.08], [4.54, 1.32, 8.7], [2.84, 9.8, 1.68], [7.92, 5.11, 1.53], [7.37, 2.46, 1.54], [1.99, 0.74, 4.08], [6.13, 0.92, 5.79], [3.2, 5.92, 0.83], [6.96, 6.71, 3.71], [0.77, 7.35, 10.67], [8.98, 6.19, 5.6], [2.97, 1.49, 0.98], [6.96, 1.98, 8.22], [5.28, 7.11, 1.75], [6.44, 9.2, 3.05], [9.03, 8.6, 3.53], [10.55, 6.03, 2.94], [3.98, 3.94, 7.72], [5.31, 5.54, 5.42], [5.74, 8.71, 6.24], [0.57, 3.83, 4.16], [9.79, 3.46, 2.26], [4.66, 4.77, 2.84], [4.47, 7.81, 4.09], [3.3, 7.84, 6.51], [10.65, 0.65, 2.53], [2.03, 3.05, 9.32], [3.84, 7.53, 9.1], [7.84, 4.17, 9.99], [1.82, 10.56, 10.32], [10.46, 8.55, 6.29], [9.33, 3.42, 8.05], [10.53, 4.5, 10.24], [10.78, 9.43, 1.29], [8.31, 10.41, 1.74], [9.13, 6.02, 8.65], [0.83, 6.13, 5.49], [1.4, 10.53, 6.31], [7.75, 3.77, 3.82], [8.66, 1.68, 6.2], [1.96, 5.52, 8.68], [4.77, 3.03, 4.83], [4.41, 10.44, 10.6], [8.05, 0.08, 4.25], [1.38, 8.51, 8.15]], "Si": [[5.84, 7.69, 3.19], [9.84, 10.81, 1.34], [9.28, 4.5, 9.26], [7.65, 0.44, 5.8], [6.76, 9.16, 7.42], [7.14, 5.19, 0.12], [3.01, 10.91, 0.47], [7.97, 9.75, 3.19], [2.65, 0.3, 5.49], [4.3, 8.63, 5.5], [3.04, 8.37, 8.06], [4.44, 4.55, 4.5], [8.03, 2.74, 7.32], [0.06, 4.5, 2.69], [8.15, 3.62, 2.24], [0.45, 9.53, 7.15], [4.66, 10.67, 9.0], [1.41, 4.66, 5.32], [2.38, 4.04, 8.12], [8.28, 7.29, 9.25], [4.64, 5.63, 1.46]], "Zr": [[0.15, 9.38, 10.08], [5.09, 2.33, 6.93], [1.42, 5.56, 10.65], [7.37, 5.27, 5.07], [10.29, 7.38, 4.63], [1.27, 10.13, 2.87]]}}, "density": {"method": "The volume that VASP's r²SCAN+rVV10 gave after the learned potential's quench.", "known_error": "It was 4% from the measured density (root mean square) in 45 oxide glasses and dense films.", "g_per_cm3": 3.03}, "thermal_conductivity": {"method": "Calculated by the harmonic theory of Allen and Feldman, in r²SCAN+rVV10 without spin, by our plane-wave PAW DFT code. That relaxed the cell's atoms again at its volume, to 0.003 eV/Å, and found its force constants by perturbation theory, at 500 eV and Γ. They were interpolated to 4×4×4 wavevectors, with the long-ranged forces of the Born charges. A mode's diffusivity sums its couplings to the others by the heat flux, and we gave that sum's delta function a Gaussian's standard deviation of 1.2 meV, which is four spacings of the lower half of the modes. The modes have Bose–Einstein statistics, and the structure is frozen at every temperature. Anharmonicity, the long free paths of sound waves, any electrons' heat and a film's interfaces are left out.", "known_error": "It usually reads low, and it failed its check on films. For about 55 bulk oxide glasses at room temperature, it gave a median 0.8 of the measured value, and 0.65 to 1.1 for eight in ten. About a quarter of those were measured as diffusivities, which we multiplied by our own heat capacities. For 19 oxide and nitride films the median was 0.8 too, but that range was 0.5 to 1.6, and it predicted the changes between one laboratory's films no better than assuming none. In–Zn and In–Ga–Zn oxides read 0.45 to 0.75, and no oxide of Hf or Zr could be checked. Other temperatures are nearly unchecked, and the cold values can be much lower still, as Si₃N₄'s was at 100 K.", "at_300_k_w_per_m_k": 0.752, "along_x_y_and_z_at_300_k_w_per_m_k": [0.776, 0.664, 0.815], "by_temperature_w_per_m_k": {"100 K": 0.415, "150 K": 0.554, "200 K": 0.643, "250 K": 0.705, "300 K": 0.752, "400 K": 0.815, "500 K": 0.854, "600 K": 0.88}}, "dielectric_response": {"method": "Perturbation theory in r²SCAN+rVV10 by our DFT code, on a shifted 2×2×2 mesh, with the ions' part from the harmonic modes at Γ. One soft mode can dominate that part in a cell.", "known_error": "These weren't themselves checked against measurements. In 356 oxide cells both constants were a median 2% above those of a method in VASP, whose static constant erred by about 25% against measured oxides. That one was 1.6 to 1.8 times too high for five of nine films with much La or Zr, and only 0.4 to 0.6 of the four highest measured constants, those of Nb₂O₅, SrTa₂O₆, LaLuO₃ and a bismuth borate.", "electronic_dielectric_constant": 2.65, "static_dielectric_constant": 7.76, "mean_born_charges_e": {"Na": 1.11, "O": -1.79, "Si": 3.16, "Zr": 4.57}}, "run_times": ["r²SCAN+rVV10 relaxation, perturbation theory with a field and Allen–Feldman sums in our DFT code (99 atoms): 446 s on 16 vCPUs (AMD EPYC)."]}